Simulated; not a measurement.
{"formula": "Ba3Pd3In8", "space_group": "Immm", "property": "Bader charges", "method": {"name": "r²SCAN, with Bader's analysis of the density", "program": "our DFT code", "known_error": "In our tests on over 100 crystals, our DFT code's and VASP's mean charges of an element differed by 0.01 e in the median, and by about 0.3 e at most, in perchlorates, where our DFT code's match a calculation with all the electrons."}, "notes": ["Sites are numbered by element in the order of the structure's list, and are given only where an element's atoms differ by 0.05 e or more.", "A Bader charge is not an oxidation state: in a salt it's usually smaller, and in an alloy it also counts how the atoms share the space.", "Our own script averages the atoms' charges, and gives any maximum of the density on a bond between two like atoms of a non-metal or metalloid to those atoms.", "Electrons between the atoms, as in an electride, count as an atom's unless the density has a maximum there."], "values": {"mean_charges_e": {"Ba": 1.23, "Pd": -0.82, "In": -0.15}, "charges_of_unlike_sites_e": {"In1": -0.09, "In2": -0.22}, "mean_basin_volumes_Å3": {"Ba": 27.8, "Pd": 25.0, "In": 27.4}}, "structure": {"cell": {"a": 4.81, "b": 11.52, "c": 13.625}, "sites": [["Ba", "2a", 0, 0, 0], ["Ba", "4i", 0, 0, 0.3353], ["Pd", "2d", 0.5, 0, 0.5], ["Pd", "4h", 0, 0.2497, 0.5], ["In", "8l", 0, 0.2861, 0.1103], ["In", "8l", 0, 0.3576, 0.3219]], "relaxed_in": "r²SCAN", "starting_structure": "a calculated one from the Alexandria database"}, "ground_state": {"method": "r²SCAN", "program": "our DFT code", "energy_above_hull_meV_per_atom": 45, "magnetic_order": "none"}, "run_times": {"this_property": ["Our DFT code, r²SCAN single point with Bader charges (14 atoms, 288 k-points): 13 s on 16 vCPUs (AMD EPYC)."]}}